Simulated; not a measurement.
{"formula": "AlTa(PO4)2(SO4)", "space_group": "Cc", "property": "band gap under pressure", "method": {"name": "r²SCAN, from cells of slightly less and more volume with the shape and atoms relaxed, at 0 K", "program": "dft", "known_error": "In our tests of r²SCAN on nine mostly stiff crystals without moments, the gap's dE/d ln V was on average 1.0 eV from the measured one and its dE/dP 7 meV per GPa, though a soft crystal's error per GPa can be many times that."}, "notes": ["The slopes leave out spin–orbit coupling, which can change them.", "The remaining notes are on the crystal's structure and ground state.", "In a wide-gap oxide of Ti, V, Nb, Ta, Mo or W, the gap in r²SCAN is typically 0 to 15% below the measured edge of absorption, by our tests."], "caution": "Some of these results are doubtful; see the notes after them.", "values": {"gap_slope_with_pressure_meV_per_GPa": null, "gap_slope_with_log_volume_eV": null, "least_direct_gap_slope_with_log_volume_eV": null, "hydrostatic_bulk_modulus_GPa": null}, "structure": {"cell": {"a": 14.701, "b": 8.468, "c": 8.758, "beta": 124.3}, "sites": [["Al", "4a", -0.003, 0.2479, -0.0013], ["Ta", "4a", 0.217, 0.2587, 0.6467], ["P", "4a", 0.0934, 0.4697, 0.8118], ["P", "4a", 0.4675, 0.4091, 0.8063], ["S", "4a", 0.254, 0.1159, 0.3194], ["O", "4a", 0.0311, 0.3689, 0.8616], ["O", "4a", 0.024, 0.424, 0.1493], ["O", "4a", 0.0717, 0.1712, 0.4741], ["O", "4a", 0.1518, 0.1801, 0.1647], ["O", "4a", 0.1682, 0.3623, 0.7792], ["O", "4a", 0.1822, 0.4319, 0.483], ["O", "4a", 0.2638, 0.1329, 0.4963], ["O", "4a", 0.258, 0.0588, 0.798], ["O", "4a", 0.346, 0.1889, 0.3283], ["O", "4a", 0.3685, 0.3284, 0.7974], ["O", "4a", 0.4696, 0.4182, 0.3427], ["O", "4a", 0.4596, 0.3739, 0.631]], "relaxed_in": "r²SCAN", "starting_structure": "a calculated one from the Materials Project"}, "ground_state": {"method": "r²SCAN", "program": "dft", "energy_above_hull_meV_per_atom": 25, "band_gap_eV": 3.99, "band_gap_with_spin_orbit_eV": 3.93, "magnetic_order": "none"}, "notes_on_the_results": {"notes": ["Under pressure the structure rearranges, with atoms moving by up to 0.13 Å, so the numbers that follow may be far off, and don't count as results. With 2% less and more volume (steps of 0.02 in ln V), and the shape and atoms relaxed, the pressure changes by +1.30 and −1.49 GPa, which is a bulk modulus of 69.7 GPa. Each 1% of volume changes a by 0.11%, b by 0.03% and c by 0.50%, and the angles too. The r²SCAN gap changes by +24 meV when squeezed and by −34 meV when stretched. Those make no single slope. The squeezed side alone gives a dE/d ln V of −1.22 eV and the stretched side −1.71, and neither counts as a result. The least direct gap changes by +28 meV when squeezed and by −38 meV when stretched. Those make no single slope. The squeezed side alone gives a dE/d ln V of −1.41 eV and the stretched side −1.89, and neither counts as a result.", "Its elastic constants didn't settle whether the structure is mechanically stable, and these results are for it with its symmetry kept."]}, "run_times": {"this_property": ["r²SCAN relaxation in a fixed cell, 7 runs (34 atoms, 108 k-points): from 46 s (3 steps) to 4.7 min (5 steps) on 16 vCPUs (Intel Xeon), summing to 15 min.", "r²SCAN single point with band energies, 3 runs (34 atoms, 3×3×3 k-mesh, bands at 32 k-points): 19 to 27 s each on 16 vCPUs (Intel Xeon), summing to 70 s.", "Together these used 4.4 vCPU-hours."]}}